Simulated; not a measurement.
{"formula": "Zr2Pd2CuAgIn2", "space_group": "P-4m2", "property": "electron–phonon coupling and superconductivity", "method": {"name": "Harmonic phonons and their coupling to the electrons by linear response in r²SCAN, without spin–orbit coupling, and then the isotropic Eliashberg equations, with an assumed μ* of 0.13, the conventional value (arXiv:cond-mat/9604124), which we take at the phonons' root mean square energy", "program": "dft", "known_error": "In our tests on 39 superconductors it gave 0.3 to 5.5 times the measured transition temperature, and typically 1.3 times, on 20 its λ was typically 1.5 times the value inferred from experiment, and a few metals that hardly superconduct, or don't, got transitions of up to 12 K."}, "notes": ["The mesh of phonons stands for a supercell 11 Å wide. The electrons' smearing of 0.4 eV, with which the phonons were calculated, can hide a weak charge-density wave. For the sums over the Fermi surface, the phonons and their coupling were interpolated onto a much denser mesh.", "With an eighth of the points on the mesh for the Fermi surface, λ comes out within 1%. The full mesh's density of states is within 3% of the converged one. The phonons' own mesh wasn't refined. At q = (0, 0, 0.5), q = (0.5, 0, 0.5) and q = (0.5, 0.5, 0.5) in the reciprocal axes of the cell that is given, where a distortion would double the primitive cell, the phonons are merely interpolated, so an instability there could be missed.", "A transition temperature of zero means that none was found down to 0.1 K."], "structure": {"cell": {"a": 4.628, "c": 6.647}, "sites": [["Zr", "2g", 0, 0.5, 0.2388], ["Pd", "1a", 0, 0, 0], ["Pd", "1c", 0.5, 0.5, 0.5], ["Cu", "1b", 0.5, 0.5, 0], ["Ag", "1d", 0, 0, 0.5], ["In", "2g", 0, 0.5, 0.7558]], "relaxed_in": "r²SCAN", "starting_structure": "a calculated one from the Open Quantum Materials Database"}, "values": {"electron_phonon_coupling_lambda": 0.36, "lambda_by_the_element_that_moves": {"Zr": 0.06, "Pd": 0.11, "Cu": 0.05, "Ag": 0.06, "In": 0.08}, "three_lowest_branches_share_of_lambda_percent": 34, "most_strongly_coupled_share_of_the_zone_that_gives_half_of_lambda_percent": 44, "superconducting_temperature_K": 0.0, "superconducting_temperature_at_other_mu_star_K": {"0.10": 0.2, "0.16": 0}, "superconducting_temperature_anisotropic_K": 0.0, "sommerfeld_coefficient_with_phonon_enhancement_mJ_per_K2_per_mol_of_formula_units": 9.1, "states_of_both_spins_at_fermi_level_per_eV_per_atom": 0.36, "plasma_energy_eV": 3.7, "root_mean_square_fermi_speed_1e6_m_per_s": 0.5, "coupling_weighted_logarithmic_mean_phonon_energy_meV": 9.7, "coupling_weighted_root_mean_square_phonon_energy_meV": 12, "lambda_times_mean_square_phonon_energy_meV2": 55, "phonon_energy_below_which_half_of_lambda_lies_meV": 9.1, "highest_phonon_energy_meV": 26}, "ground_state": {"method": "r²SCAN", "program": "dft", "energy_above_hull_meV_per_atom": 19, "magnetic_order": "none"}, "run_times": {"this_property": ["r²SCAN single point, 2 runs (8 atoms): 14 s (64 k-points) and 35 s (640 k-points) on 4 vCPUs (Intel Xeon).", "r²SCAN relaxation (8 atoms, 256 k-points, 2 steps): 28 s on 4 vCPUs (Intel Xeon).", "r²SCAN DFPT electron–phonon coupling with its ground state, Boltzmann resistivity and Eliashberg equations (8 atoms, 216 k-points, 8-point q-mesh, 4,096-point fine k- and q-mesh): 27 min on 60 vCPUs (Intel Xeon).", "Together these used 27 vCPU-hours."]}}